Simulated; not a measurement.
{"film": "amorphous In–Ga–Zn oxide (In:Ga:Zn = 3:1:1)", "defect": "one H in an oxygen vacancy", "series": "Single H atoms in oxygen vacancies in amorphous In–Ga–Zn oxide (In:Ga:Zn = 3:1:1), from site to site", "method": "Plane-wave PAW DFT in our DFT code, at the one k-point (¼, ¼, ¼) and at the film's own fixed lattice. r²SCAN found the structures, with the middle of a smooth cutoff at 330 eV in the searches and then at 540 eV. HSE06, DD-PBE0 and HISS are single points at those structures, at 510 eV. DD-PBE0 has 1/ε∞ = 0.26 of exact exchange, by the film's calculated ε∞, and HISS is a double range-separated hybrid. An even number of electrons was relaxed without spin, and then tested for a lower magnetic state in r²SCAN, but in the hybrids only at saddles with a narrow gap. \"HSE06, relaxed\" is no single point, but has each structure converged again in HSE06. At each charge DFT relaxed starting structures about the site, and for a full shell that stayed there a learned potential proposed more. The lowest form at the site was taken, which needn't be the lowest in the cell. Where hops were searched, it then settled, step by step, into any lower minimum that it reaches with its electrons kept, either over less than 0.2 eV or, if that minimum is no hop away, by a way no higher than its lowest hop. Values are for the settled form unless they say otherwise. Only forms with the H on metal were searched, and a hydroxyl beside trapped electrons may lie lower. Further electrons count as the defect's if a metal within 4.2 Å of the H has a good share of them, so their trap may be a new bond beside it. Some starts at −1 moved metals or an O by 1 to 3 Å to make room for one, and how fast such a form arises is unknown. The learned potential followed up only the first round of those starts, and only where that gave a new or lower form. A formation energy has the Fermi level at the conduction edge, counts O from ½O₂ and H from ½H₂ at rest, and has Kumagai and Oba's correction for a charge's images. A level (q/q′) is the Fermi level at which those charges tie. Levels are counted from the same method's conduction edge in the perfect cell, with its atoms at rest, so a negative one is in the gap and a positive one in the band. That edge is at Γ, from a 2×2×2 mesh. Electrons that spread over more than a quarter of the atoms are the band's, and give no value. Atoms' shares and charges, lengths and harmonic wavenumbers are r²SCAN's. A free energy adds the ideal gas and three modes for each atom that comes or goes, and no other change in the film's vibrations or edges. To see whether the glass itself had relaxed, each full shell's form was undone, with any missing O put back in the best of up to 25 holes. A form one hop away wasn't, and may include such a gain. It's the end of one of the lowest few hops, and others may end lower. In, Ga and Zn count as bonded to O within 2.65, 2.35 and 2.5 Å, and to H within 2.45, 2.2 and 2.25. A bond to O is broken or made if it passes that by 0.15 Å on both sides. Coordinates are in Å from the O, the vacant site, the H or the middle of two H.", "film's_making": "The film is modelled by 8 cubic, periodic and stoichiometric cells of 168 atoms, with no surface and no hydrogen of their own. A learned potential cooled each from a melt, at 10 K/ps from 1,900 to 700 K, at no pressure. r²SCAN relaxed the cells to zero pressure, though a cube keeps a shear stress of about 1 GPa, and aged them: it put a vacancy (neutral, and +2) or a proton at each O, or a hydride beside each metal atom, relaxed, undid that and relaxed again, and kept any form that was over 0.04 eV lower with no O–O or metal–metal bond. A wider search can still find lower ones. A sputtered or ALD film isn't made so, and its structure may differ.", "known_errors": "At 34 sites r²SCAN's search was repeated with twice the effort and another seed. Of their 60 forms, 49 kept their energy within 0.05 eV. Seven came out lower, by up to 0.4 eV (about 30% of r²SCAN's gap), and four higher, by up to 0.75. Forms in five compositions were relaxed again in cells eight times as large, in r²SCAN at the lower cutoff and with no new search. Some bare vacancies then gave their electrons to the band, and fell by 0.4 to 1.5 eV (30% of r²SCAN's gap or more), so the small cell can hold forms that a film wouldn't. They were all three neutral ones whose filled level lay within 0.3 eV of the conduction edge, three of 13 from there to 0.7, and seven of nine at +1 within 0.6, but none of 13 deeper forms. With electrons kept at the defect, 39 levels moved by 0.05 eV (root mean square; 4% of that gap), and 81 formation energies by 0.06, but 20 others, in which more than five atoms move over 0.5 Å, by 0.18 (15%). At the same structures, 16 r²SCAN levels differed in VASP by 0.04 eV, and 40 formation energies by 0.07 (root mean squares; 3 and 5% of the gap). From each method's conduction edge, 29 levels lay on average 0.57 eV higher in r²SCAN than in the RPA with G₀W₀'s edge, and 0.40 higher in HSE06 (19 and 14% of G₀W₀'s gap). DD-PBE0's and HISS's differed from the RPA's by 2 and 5% of it (root mean squares), though their gaps are 17% wider. Those tests were made before starts that rearrange the film were added at −1. With about twice the starts, that form's energy then stayed within 0.05 eV at 11 of 16 sites, fell at two, by up to 0.7 eV (about half of r²SCAN's gap), and rose at three, by up to 0.5. In cells eight times as large, 20 forms with two electrons trapped beside one H were relaxed again too. Five of the nine whose filled level lay over r²SCAN's conduction edge or within 0.3 eV of it gave them to the band, but none of 11 deeper ones. With their electrons kept, their levels moved by 0.05 eV (root mean square; 3% of r²SCAN's gap). ", "lab_check": "We found no measured thermodynamic level or formation energy of this defect in an amorphous film, so those and their trends with composition are unchecked. In crystalline ZnO, r²SCAN makes H on an O site a shallow donor, as is observed. Five of hydrogen's harmonic wavenumbers in crystalline ZnO and In₂O₃ were 5.3% from measured ones in r²SCAN (root mean square, with the stretches' anharmonicity taken out), which just misses our bar of 5%. This defect's two were 8% low and 5% high. HSE06's gap of amorphous InGaZnO₄ is 21% under measured ones, and DD-PBE0's and HISS's are 8 to 9% over.", "cell": {"atoms": "In42 Ga14 Zn14 O98", "side_Å": 13.07, "film's_density_g/cm³": 6.27}, "site": "cell 5, site 126 (In3), an O that was chosen at random, apart from its cell's others", "that_O_in_the_perfect_film": {"its_metals_(and_how_many_O_each_has)": "In at 2.09 Å (6 O), In at 2.12 Å (6 O), In at 2.15 Å (6 O)", "Bader_charge_e": -1.29, "electron's_potential_energy_over_the_mean_at_O_eV": 0.65, "atoms_within_3.5_Å_xyz": "O 0.00 0.00 0.00; In 0.90 1.02 1.59; In -1.20 -1.58 -0.75; In -0.81 1.69 -1.05; Zn 1.65 -0.56 -1.90; O 1.25 1.36 -1.95; O -2.74 -0.53 0.20; O 0.57 2.84 0.18; O -1.25 1.05 2.44; O -1.83 0.27 -2.30; O 0.41 -2.10 -2.03; O 2.49 -1.69 -0.52; O 1.11 -0.73 2.88; O 2.85 1.41 0.66; Ga -2.75 0.16 1.86; Ga 1.26 -3.13 -0.47; Ga 2.32 2.43 -0.80; O -0.54 -3.41 0.08"}, "cell's_gap_eV": {"r²SCAN": 1.24, "HSE06": 2.33, "DD-PBE0": 3.11, "HISS": 3.23, "HSE06, relaxed": 2.39}, "calculated_static_permittivity_in_the_correction": 13.9, "charges": [{"charge": "+1", "starting_structures": "28", "hydrogen_is": "H on metal", "hydrogen": [{"nearest_O_Å": 2.554, "its_metals": "In at 1.97 Å (5 O), In at 2.05 Å (5 O)", "Bader_charge_e": -0.48}], "from_the_chosen_site_Å": 0.28, "film's_change": {"furthest_move": "In by 1.10 Å", "move_over_0.5_Å": "3 In and 3 O", "bonds_broken": "4 In–O and 1 Ga–O", "bonds_made": "4 In–O and 2 Zn–O"}, "atoms_within_3.5_Å_xyz": "H 0.00 0.00 0.00; In 0.74 1.22 1.36; In -1.23 -1.27 -1.03; O -2.54 0.18 -0.21; In -1.16 1.92 -1.30; O 0.98 1.33 -2.08; Zn 1.62 -0.49 -2.23; O 2.33 -1.52 -0.71; O 1.01 -0.48 2.66; O 0.24 2.88 -0.04; O -1.38 1.21 2.25; O -0.57 -2.93 0.07; O 0.31 -1.97 -2.28; O 2.65 1.54 0.42; O -1.86 0.44 -2.64; Ga 1.17 -2.99 -0.65; Ga -2.86 0.31 1.59; Ga 2.10 2.49 -1.07", "H's_wavenumbers_cm⁻¹": [1192, 793, 686], "formation_energy_eV": {"r²SCAN": 2.5, "HSE06": 2.44, "DD-PBE0": 2.79, "HISS": 3.1, "HSE06, relaxed": 2.46}, "of_which_the_images'_correction_in_r²SCAN_eV": 0.07, "to_add_for_a_free_energy_eV": {"note": "Those two gases can't be in equilibrium together. In H₂, water sets a far lower potential for O, which wasn't calculated."}}, {"charge": "0", "starting_structures": "7, of which 6 gave electrons to the conduction band", "hydrogen_is": "H on metal", "hydrogen": [{"nearest_O_Å": 2.442, "its_metals": "In at 1.96 Å (5 O), In at 2.04 Å (4 O)", "Bader_charge_e": -0.47}], "trapped_electrons": {"of_the_highest_filled_level": "Ga with 3 O has 30% (and gains 0.50 e), In with 5 O has 10% (and gains 0.16 e)", "closest_of_those_metals": "Ga–In at 3.49 Å, against 3.53 in the perfect film"}, "from_the_chosen_site_Å": 0.45, "film's_change": {"furthest_move": "O by 3.15 Å", "move_over_0.5_Å": "8 O", "bonds_broken": "5 In–O, 3 Ga–O and 1 Zn–O", "bonds_made": "5 In–O, 1 Ga–O and 4 Zn–O"}, "trapped_electrons'_Kohn–Sham_level_eV": {"r²SCAN": -0.39, "HSE06": -0.92, "DD-PBE0": -1.65, "HISS": -1.49, "HSE06, relaxed": -0.95}, "formation_energy_eV": {"r²SCAN": 6.73, "HSE06": 6.8, "DD-PBE0": 6.85, "HISS": 7.58, "HSE06, relaxed": 6.78}}, {"charge": "−1", "starting_structures": "113, of which 84 gave electrons to the conduction band and 2 trapped their charge elsewhere in the film", "hydrogen_is": "H on metal", "hydrogen": [{"nearest_O_Å": 2.559, "its_metals": "In at 1.84 Å (4 O), In at 2.16 Å (4 O)", "Bader_charge_e": -0.47}], "trapped_electrons": {"of_the_highest_filled_level": "In with 5 O has 22% (and gains 0.72 e), In with 4 O has 13% (and gains 0.46 e)", "closest_of_those_metals": "In–In at 2.94 Å, against 3.21 in the perfect film"}, "from_the_chosen_site_Å": 1.13, "film's_change": {"furthest_move": "O by 2.78 Å", "move_over_0.5_Å": "3 O and 1 Ga", "bonds_broken": "5 In–O and 2 Ga–O", "bonds_made": "2 In–O, 2 Ga–O and 1 Zn–O"}, "atoms_within_3.5_Å_xyz": "H 0.00 0.00 0.00; In -1.25 -0.66 -1.18; In 0.54 1.86 0.96; O 0.89 0.26 2.38; O -2.55 0.84 -0.42; O -0.64 -2.59 -0.62; Ga 1.20 -2.23 -1.04; O 0.36 -1.02 -2.52; O 2.18 1.65 -0.36; Zn 1.68 0.46 -2.33; O 2.60 -1.00 -1.18; O -1.48 1.94 2.08; In -1.01 2.74 -1.38; In -0.94 -0.01 3.30; Ga -2.97 1.14 1.33", "H's_wavenumbers_cm⁻¹": [1488, 702, 583], "trapped_electrons'_Kohn–Sham_level_eV": {"r²SCAN": -0.06, "HSE06": -0.57, "DD-PBE0": -1.29, "HISS": -1.04, "HSE06, relaxed": -0.68}, "formation_energy_eV": {"r²SCAN": 4.73, "HSE06": 4.24, "DD-PBE0": 3.92, "HISS": 4.12, "HSE06, relaxed": 4.2}, "of_which_the_images'_correction_in_r²SCAN_eV": 0.07, "to_add_for_a_free_energy_eV": {"for its H, against 0.05 bar of H₂": {"100 °C": 0.29}, "note": "Those two gases can't be in equilibrium together. In H₂, water sets a far lower potential for O, which wasn't calculated."}}], "level_(+1/−1)_from_the_conduction_edge_eV": {"r²SCAN": 1.12, "HSE06": 0.9, "DD-PBE0": 0.56, "HISS": 0.51, "HSE06, relaxed": 0.87}, "stable_charge_at_the_conduction_edge,_before_any_hop": {"r²SCAN": "+1", "HSE06": "+1", "DD-PBE0": "+1", "HISS": "+1", "HSE06, relaxed": "+1"}, "those_methods_agree_on_it": true, "formation_energy_of_this_site's_vacancy_with_no_H,_before_any_settling_elsewhere,_by_charge_eV": {"+2": {"r²SCAN": 2.48, "HSE06": 2.57, "DD-PBE0": 3.28, "HISS": 3.57, "HSE06, relaxed": 2.63}}, "energy_of_filling_it_from_H₂,_for_each_H,_with_electrons_at_the_conduction_edge_eV": {"from charge +2 to +1": {"r²SCAN": 0.02, "HSE06": -0.13, "DD-PBE0": -0.48, "HISS": -0.47, "HSE06, relaxed": -0.17}}, "notes": ["At charge +1, the film doesn't go back once the defect is undone, but in r²SCAN stays 0.09 eV over where it began.", "At charge 0, in r²SCAN, the highest filled level lies over the conduction edge or within 0.6 eV of it, so in a larger cell the band may take its electrons.", "At charge 0, the form given is a separate and much higher structure, and not the lowest charge's form with one electron fewer, so no level is taken from it.", "At charge −1, in r²SCAN, the highest filled level lies over the conduction edge or within 0.3 eV of it, so in a larger cell the band may take its electrons.", "At charge −1, the film doesn't go back once the defect is undone, but in r²SCAN stays 0.43 eV over where it began."], "note_on_the_runs": "A run of rough relaxations has up to four, with the time of all and the steps of the longest.", "run_times": ["rough r²SCAN relaxations of a search, in our DFT code, 21 runs (168 atoms): 42 to 716 s each on 8 vCPUs (AMD EPYC).", "relaxations with a learned potential, and not DFT, 2 runs (168 atoms): 7 s each on one shared H100.", "rough r²SCAN relaxations of a search, in our DFT code, 42 runs (168 atoms): 135 to 3,553 s each on 4 vCPUs (AMD EPYC, AMD EPYC 9755, Intel Xeon).", "r²SCAN relaxation and single point, in our DFT code, 7 runs (168 atoms): 157 to 509 s each on 8 vCPUs (AMD EPYC, AMD EPYC 9755).", "single points in HSE06, DD-PBE0, HISS, with the search for lower states, in our DFT code, 3 runs (168 atoms): 40 to 98 s each on one H100.", "HSE06 relaxation and single point, in our DFT code, 3 runs (168 atoms): 24 to 48 s each on one H100.", "single points in HSE06, DD-PBE0, HISS, with the search for lower states, in our DFT code, 2 runs (168 atoms): 41 to 52 s each on one H200.", "HSE06 relaxation and single point, in our DFT code, 2 runs (168 atoms): 20 to 26 s each on one H200.", "r²SCAN force constants by finite differences, in our DFT code, 3 runs (168 atoms): 187 to 294 s each on 8 vCPUs (AMD EPYC, AMD EPYC 9755).", "the molecule O₂ in each method, in our DFT code (2 atoms): 46 s on one H200.", "the molecule H₂ in each method, in our DFT code (2 atoms): 46 s on one H200.", "single points in r²SCAN, HSE06, DD-PBE0, HISS, with the search for lower states, in our DFT code (168 atoms): 120 s on one H200.", "single points in HSE06, with the search for lower states, in our DFT code (168 atoms): 38 s on one H200."]}